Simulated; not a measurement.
{"formula": "C9H13Cl3N2O", "space_group": "P-1", "property": "spin–orbit splittings at the band edges", "method": {"name": "r²SCAN with spin–orbit coupling", "program": "dft", "known_error": "In our tests on 11 semiconductors with no atom heavier than tellurium, r²SCAN's split-off energies were typically 5% under the measured ones (in Carrier and Wei, arXiv:cond-mat/0403409), while its gaps are usually too narrow, and its spin splittings have had only one test against measurement (Sakano et al., arXiv:1205.3005)."}, "notes": ["The bands, and so the gap, were made self-consistent with spin–orbit coupling, with no atom moved.", "The crystal has an inversion, which with time reversal keeps every level twofold, so no band's spins are split.", "Coordinates of k are in the reciprocal axes of the conventional cell.", "The remaining notes are on the crystal's structure and ground state.", "In a crystal of molecules, the gap in r²SCAN+rVV10 was typically 35 to 45% narrower than by G₀W₀ in our tests."], "structure": {"cell": {"a": 7.462, "b": 8.761, "c": 10.872, "alpha": 106.9, "beta": 105.29, "gamma": 104.75}, "sites": [["C", "2i", 0.0016, 0.2425, 0.0277], ["C", "2i", 0.029, 0.8663, 0.7683], ["C", "2i", 0.1426, 0.2716, 0.2547], ["C", "2i", 0.1691, 0.8928, 1.0009], ["C", "2i", 0.182, 0.9485, 0.8945], ["C", "2i", 0.23, 0.5412, 0.69], ["C", "2i", 0.3327, 0.4222, 0.7239], ["C", "2i", 0.3428, 0.7776, 0.4342], ["C", "2i", 0.4588, 0.7412, 0.3411], ["H", "2i", 0.1238, 0.4822, 0.5837], ["H", "2i", 0.1495, 0.5705, 0.7588], ["H", "2i", 0.2261, 0.302, 0.7111], ["H", "2i", 0.2266, 0.6605, 0.4173], ["H", "2i", 0.3111, 0.0544, 0.9119], ["H", "2i", 0.2721, 0.8662, 0.4119], ["H", "2i", 0.3376, 0.6612, 0.7035], ["H", "2i", 0.3503, 0.3329, 0.5288], ["H", "2i", 0.361, 0.6826, 0.2327], ["H", "2i", 0.4406, 0.4805, 0.8297], ["H", "2i", 0.425, 0.1425, 0.6434], ["H", "2i", 0.4401, 0.8343, 0.5429], ["H", "2i", 0.4475, 0.5077, 0.3568], ["O", "2i", 0.2879, 0.3493, 0.3695], ["N", "2i", 0.1489, 0.3206, 0.1478], ["N", "2i", 0.4434, 0.3796, 0.632], ["Cl", "2i", 0.0313, 0.315, 0.8983], ["Cl", "2i", 0.04, 0.9261, 0.6308], ["Cl", "2i", 0.3591, 0.9945, 0.1611]], "relaxed_in": "r²SCAN+rVV10", "starting_structure": "a measured one from the Crystallography Open Database"}, "values": {"r²SCAN_gap_without_the_coupling_eV": 3.4, "r²SCAN_gap_with_the_coupling_eV": 3.4, "valence_top_at": "near k = (0.32, −0.19, 0.36)", "conduction_bottom_at": "zone-boundary point k = (0.5, −0.5, 0)", "valence_spin_splitting_meV": 0, "valence_spin_splitting_coefficient_α_eV_Å": 0, "conduction_spin_splitting_meV": 0, "conduction_spin_splitting_coefficient_α_eV_Å": 0}, "ground_state": {"method": "r²SCAN+rVV10", "program": "dft", "energy_above_hull_meV_per_atom": 263, "magnetic_order": "none"}, "notes_on_the_results": {"notes": ["Without the coupling, neither edge is a threefold level that lies clear of the other bands, so no split-off energy is given.", "The remaining notes are on the crystal's structure and ground state.", "Its volume ends 6% smaller than in the measured structure from which it began. The calculation leaves out thermal and zero-point expansion."]}, "run_times": {"this_property": ["r²SCAN single point, 2 runs (56 atoms): 5 s (18 k-points) and 23 s (80 k-points) on 16 vCPUs.", "r²SCAN single point with band energies, 3 runs (56 atoms, 18 k-points): from 6 s (bands at 15 k-points) to 44 s (bands at 61 k-points) on 16 vCPUs, summing to 85 s.", "r²SCAN+SOC single point with band energies (56 atoms, 18 k-points, with a search for the band edges over many further k-points): 16 s on 16 vCPUs (AMD EPYC).", "Together these used 34 vCPU-minutes."]}}